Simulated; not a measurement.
{"formula": "C12H10Cl2NNaO5", "space_group": "P-1", "property": "band gap", "method": {"name": "HSE06, without phonons or spin–orbit coupling, but for the values that name the coupling", "program": "dft", "known_error": "In our tests on 150 semiconductors to which it gave 1 to 4 eV, HSE06 missed the measured gap by 0.3 eV on average, and was up to about 1 eV too narrow in ionic ones."}, "notes": ["Coordinates of k are in the reciprocal axes of the conventional cell."], "structure": {"cell": {"a": 4.877, "b": 8.141, "c": 16.332, "alpha": 87.16, "beta": 83.53, "gamma": 90.41}, "sites": [["Na", "2i", 0.2082, 0.0337, 0.2433], ["C", "2i", -0.0095, 0.4412, 0.6941], ["C", "2i", 0.0397, 0.9166, 0.923], ["C", "2i", 0.0511, 0.5054, 0.1636], ["C", "2i", 0.0609, 0.9319, 0.5798], ["C", "2i", 0.1084, 0.5165, 0.3866], ["C", "2i", 0.1547, 0.3857, 0.8503], ["C", "2i", 0.1669, 0.9416, 0.0639], ["C", "2i", 0.1659, 0.9382, 0.4282], ["C", "2i", 0.1862, 0.8656, 0.988], ["C", "2i", 0.1959, 0.3284, 0.706], ["C", "2i", 0.2083, 0.8783, 0.5081], ["C", "2i", 0.2779, 0.3011, 0.7841], ["O", "2i", 0.0603, 0.8569, 0.8533], ["O", "2i", 0.0961, 0.8816, 0.6517], ["O", "2i", 0.3011, 0.9026, 0.1219], ["O", "2i", 0.2964, 0.8943, 0.3632], ["O", "2i", 0.4734, 0.7506, 0.747], ["N", "2i", 0.1263, 0.4812, 0.2399], ["H", "2i", -0.0017, 0.4108, 0.5658], ["H", "2i", 0.0711, 0.386, 0.4031], ["H", "2i", 0.1594, 0.434, 0.1165], ["H", "2i", 0.2165, 0.3655, 0.9114], ["H", "2i", 0.3294, 0.541, 0.3841], ["H", "2i", 0.2831, 0.3972, 0.2483], ["H", "2i", 0.2926, 0.2632, 0.6543], ["H", "2i", 0.3371, 0.7694, 0.7948], ["H", "2i", 0.3746, 0.7828, 0.6996], ["H", "2i", 0.4385, 0.2146, 0.7949], ["Cl", "2i", 0.41, 0.701, 0.9739], ["Cl", "2i", 0.4662, 0.7347, 0.5191]], "relaxed_in": "r²SCAN+rVV10", "starting_structure": "a measured one from the Crystallography Open Database"}, "values": {"band_gap_eV": 2.17, "gap_type": "indirect", "valence_top_at": "zone-boundary point k = (0.5, 0, 0)", "conduction_bottom_at": "Γ", "least_direct_gap_eV": 2.35, "least_direct_gap_at": "zone-boundary point k = (0.5, 0, 0)", "band_gap_with_spin_orbit_eV": 2.17}, "ground_state": {"method": "r²SCAN+rVV10", "program": "dft", "energy_above_hull_meV_per_atom": 269, "band_gap_eV": 1.4, "magnetic_order": "none"}, "notes_on_the_results": {"notes": ["Spin–orbit coupling doesn't change the gap in r²SCAN on this structure, and so is taken not to change HSE06's.", "The remaining notes are on the crystal's structure and ground state.", "Its volume ends 7% smaller than in the measured structure from which it began. The calculation leaves out thermal and zero-point expansion."]}, "run_times": {"this_property": ["HSE06 single point with band energies (62 atoms, 20 k-points, bands at 6 k-points): 45 s on 32 vCPUs (AMD EPYC).", "r²SCAN single point, 2 runs (62 atoms): 9 s (16 k-points) and 26 s (64 k-points) on 16 vCPUs (AMD EPYC).", "r²SCAN single point with band energies, 3 runs (62 atoms, 16 k-points): from 13 s (bands at 15 k-points) to 36 s (bands at 67 k-points) on 16 vCPUs (AMD EPYC), summing to 72 s.", "r²SCAN+SOC single point with band energies (62 atoms, 16 k-points, with a search for the band edges over many further k-points): 39 s on 16 vCPUs (AMD EPYC).", "Together these used 63 vCPU-minutes.", "Of these, the runs added for a study of the band edges with spin–orbit coupling (methods run: r²SCAN, r²SCAN+SOC) used 39 vCPU-minutes.", "A calculation may also rest on runs that weren't added for it."]}}